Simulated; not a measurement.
{"formula": "Ba2Au", "space_group": "Fm-3m", "property": "Mössbauer parameters", "of": {"nucleus": "197Au"}, "method": {"name": "r²SCAN", "program": "dft", "known_error": "In our tests on ten salts, and no alloy, its splittings missed the measured ones by 0.4 mm/s on average, and by as much where they were small."}, "notes": ["The parameters are for atoms at rest. They are calculated with harder PAW data than usual. Velocities are for the γ ray of 77.3 keV.", "The line was fitted to shifts from −1.47 to +2.45 mm/s, so one outside that range may be further off.", "The values leave out spin–orbit coupling."], "values": {"sites": {"Au": {"isomer_shift_mm_per_s": null, "quadrupole_splitting_mm_per_s": 0}}}, "structure": {"cell": {"a": 7.931}, "sites": [["Ba", "8c", 0.25, 0.25, 0.25], ["Au", "4a", 0, 0, 0]], "relaxed_in": "r²SCAN", "starting_structure": "a calculated one from the Open Quantum Materials Database"}, "ground_state": {"method": "r²SCAN", "program": "dft", "energy_above_hull_meV_per_atom": 38, "magnetic_order": "none"}, "notes_on_the_results": {"notes": ["At Au the isomer shift comes out as +7.11 mm/s.", "By Löwdin's projections, Au's d orbitals hold 9.68 electrons. These counts move charge from anions to cations, so they compare only between sites with like neighbours, and to about 0.03 electron.", "The isomer shift is against a source in Pt, from the density at the nucleus by a straight line that is fitted to the measured shifts of 12 sites. It misses those by nearly a fifth of their range, so the shift isn't given as a value.", "The remaining notes are on the crystal's structure and ground state.", "The crystal lies 38 meV per atom above another structure of this formula, one from Alexandria in space group Fd-3m."]}, "run_times": {"this_property": ["r²SCAN single point with electric field gradients, 2 runs (3 atoms, 800 eV cutoff): 36 s (15×15×15 k-mesh) and 64 s (20×20×20 k-mesh) on 4 vCPUs (Intel Xeon).", "r²SCAN single point (3 atoms, 12×12×12 k-mesh): 12 s on 4 vCPUs (Intel Xeon).", "Together these used 7.5 vCPU-minutes."]}}